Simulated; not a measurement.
{"formula": "Ca2FeSbO6", "space_group": "P2_1/m", "property": "refractive index and optical absorption", "method": {"name": "r²SCAN+U by independent particles, moved to HSE06's gap, without excitons, local fields, phonons or spin–orbit coupling", "program": "dft", "known_error": "We have no test on magnets, and in our tests on 54 other crystals with direct gaps over 1.2 eV, it missed the refractive index measured below the gap by 3% on average."}, "notes": ["In a magnet one shift for all transitions is crude, and those within an ion's own shell, which colour many such crystals, are missing. If p, d or f levels of Sb form a band edge, spin–orbit coupling mixes them, which can brighten a weak or forbidden transition, though not one that parity forbids, and can shrink the spread between polarisations.", "The onsets share the error of HSE06's gap. In our tests on 44 magnetic insulators of 3d metals, HSE06 missed the measured gap, mostly an edge of absorption, by 0.7 eV on average, and was usually too wide.", "The remaining notes are on the crystal's structure and ground state.", "In our tests on oxides, the gap in r²SCAN with a U missed measured ones by 0.5 eV on average, and was about as often too wide as too narrow.", "r²SCAN+U can choose the wrong magnetic order, or give one to a crystal that really has none."], "caution": "The crystal's structure or ground state is in some doubt; see the notes after the results.", "structure": {"cell": {"a": 5.437, "b": 7.712, "c": 5.592, "beta": 90}, "sites": [["Ca", "2e", 0.0167, 0.25, 0.5643], ["Ca", "2e", 0.4956, 0.25, 0.0423], ["Fe", "2a", 0, 0, 0], ["Sb", "2d", 0.5, 0, 0.5], ["O", "2e", 0.6002, 0.25, 0.4686], ["O", "2e", 0.9188, 0.25, 0.9743], ["O", "4f", 0.2087, 0.0474, 0.303], ["O", "4f", 0.3058, 0.0485, 0.7894]], "relaxed_in": "r²SCAN+U (U = 2.5 eV on Fe)", "starting_structure": "a calculated one from the Materials Project"}, "values": {"refractive_index_at_long_wavelengths": 2.01, "electronic_permittivity": 4.05, "refractive_index_at_589_nm": 2.07, "refractive_index_at_589_nm_by_polarisation": {"at 31° from a": 2.04, "at 31° from c": 2.05, "along b": 2.12}, "birefringence_at_long_wavelengths": 0.055, "birefringence_at_589_nm": 0.074, "abbe_number": 22, "onset_of_direct_absorption_at_1_per_μm_eV": 3.71, "onset_above_band_gap_eV": 0.04, "onset_of_direct_absorption_at_10_per_μm_eV": 3.91, "direct_absorption_at_589_nm_per_μm": 0, "efficiency_of_an_ideal_solar_cell_0.5_μm_thick_by_direct_absorption_percent": 0.4}, "ground_state": {"method": "r²SCAN+U", "program": "dft", "energy_above_hull_meV_per_atom": 19, "magnetic_order": "antiferromagnetic"}, "notes_on_the_results": {"notes": ["Every transition is moved up by 1.01 eV, which makes the least direct gap 3.67 eV, as in HSE06. That is also its band gap.", "The transition across r²SCAN+U's least direct gap is weak: its Kane energy 2|p|²/m is 0.04 eV, as a mean over polarisations. Several states lie at each end, and the Kane energy is summed over those at one end. The first transition at that point whose mean Kane energy is 1 eV or more lies 1.13 eV higher.", "Some polarisation reaches 1 per μm at 3.69 eV, and at 3.85 eV all of them do, a spread of 0.17 eV. The first polarisation lies at 5° from c and the last at 15° from a, 80° apart. In between, the strongest absorption falls back to 1.2 per μm, at 3.82 eV.", "Up to 11 eV, the mean ε₂, smoothed by 0.1 eV, has peaks of 0.84 at 4.0 eV, 4.1 at 4.8 eV, 3.2 at 6.2 eV and 4.8 at 9.7 eV.", "The remaining notes are on the crystal's structure and ground state.", "The crystal lies 19 meV per atom above another structure of this formula, one from the Materials Project in space group P2_1/c."]}, "run_times": {"this_property": ["HSE06 single point with band energies (40 atoms, 3×3×3 k-mesh, bands at 8 k-points, spin-polarised): 2.1 min on 32 vCPUs (Intel Xeon).", "r²SCAN+U single point with independent-particle optics (40 atoms, 90 k-points, 341 bands, k·p interpolation between the k-points, spin-polarised): 3.0 min on 16 vCPUs (AMD EPYC).", "r²SCAN+U single point with independent-particle optics (40 atoms, 90 k-points, 1 k-point for the optics, 119 empty bands, spin-polarised): 73 s on 16 vCPUs (AMD EPYC).", "Together these used 2.2 vCPU-hours."]}}